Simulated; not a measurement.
{"material": "amorphous Si₄₃Y₂₆Zr₂₄B₇ oxide", "nominal_atomic_percent": {"B": 2.47, "O": 64.73, "Si": 15.17, "Y": 9.17, "Zr": 8.47}, "how_its_cells_were_made": "The learned potential PET-MAD-S 1.6 cooled 6 melts of about 99 atoms (starting temperature 4200 to 4500 K) at 120 K/ps, with its pressure corrected to DFT's, to 45% of their starting temperature, and then to 300 K in a few ps. VASP, in r²SCAN+rVV10 without spin, then relaxed each glass's atoms and volume at 0 K. Springs kept the hot anions from pairing. So fast a quench leaves more disorder than a real glass has, and the composition may really crystallise or unmix.", "cell": "Number 4 of 6. One cell's values scatter about the glass's.", "atoms_in_the_cell": {"B": 2, "O": 63, "Si": 15, "Y": 8, "Zr": 9}, "structure": {"method": "A learned potential's quench, last relaxed in r²SCAN+rVV10 by our DFT code.", "cubic_cell_side_angstrom": 10.764, "positions_angstrom": {"B": [[3.11, 6.96, 7.29], [5.25, 2.67, 4.8]], "O": [[0.43, 9.63, 9.46], [3.59, 2.62, 8.76], [7.88, 1.73, 10.66], [9.51, 9.43, 2.11], [5.3, 9.66, 6.12], [5.66, 7.32, 4.43], [3.17, 8.09, 6.4], [7.85, 5.27, 6.31], [9.48, 1.27, 8.58], [0.53, 6.83, 5.13], [9.75, 3.97, 8.11], [8.39, 2.33, 3.65], [8.63, 7.46, 9.43], [9.7, 6.93, 6.99], [10.17, 3.28, 1.66], [8.79, 8.06, 4.3], [2.4, 3.78, 2.02], [2.68, 0.58, 9.69], [7.73, 10.19, 7.01], [6.01, 6.21, 9.16], [3.06, 6.68, 4.14], [3.7, 5.72, 6.91], [6.79, 7.4, 1.98], [10.5, 0.93, 0.33], [1.59, 4.15, 5.41], [5.06, 10.31, 0.36], [2.59, 9.08, 0.49], [6.85, 3.4, 1.68], [5.12, 5.38, 2.76], [9.39, 5.94, 1.71], [4.65, 2.78, 3.48], [9.95, 4.41, 4.39], [9.7, 10.52, 4.57], [7.37, 10.32, 3.58], [0.77, 2.18, 3.88], [7.86, 2.5, 6.41], [4.25, 1.77, 1.19], [1.3, 0.19, 2.28], [5.68, 3.11, 10.29], [6.38, 3.97, 7.86], [4.4, 9.1, 2.51], [1.0, 6.51, 2.62], [10.39, 2.27, 6.1], [5.37, 0.44, 8.09], [8.1, 4.44, 10.45], [6.08, 8.75, 8.58], [1.8, 8.8, 3.95], [0.97, 5.4, 0.29], [5.93, 1.38, 4.89], [4.89, 7.83, 0.09], [10.73, 7.79, 0.57], [4.11, 2.66, 5.79], [1.63, 6.85, 7.67], [3.63, 4.76, 0.03], [3.71, 7.47, 8.62], [1.69, 2.91, 10.58], [7.6, 5.59, 3.68], [2.37, 0.2, 6.74], [1.02, 2.23, 8.16], [3.66, 10.72, 4.42], [5.98, 3.88, 5.14], [0.44, 9.01, 6.8], [8.62, 10.08, 10.18]], "Si": [[7.02, 3.86, 6.4], [2.15, 2.06, 9.22], [10.22, 2.52, 7.76], [9.15, 0.84, 10.15], [0.47, 7.4, 6.69], [4.16, 9.03, 0.91], [0.11, 6.36, 1.28], [8.82, 9.52, 3.58], [6.21, 9.9, 7.45], [7.23, 3.21, 0.06], [1.58, 7.23, 3.91], [0.32, 3.32, 4.98], [2.15, 4.36, 0.52], [6.28, 6.49, 3.17], [5.21, 7.57, 9.29]], "Y": [[8.37, 8.0, 0.71], [2.17, 9.37, 8.3], [5.2, 0.48, 2.86], [8.26, 5.53, 8.59], [1.2, 0.01, 4.68], [9.33, 9.13, 8.28], [4.56, 4.64, 8.66], [3.59, 4.72, 4.93]], "Zr": [[8.65, 4.03, 2.62], [0.92, 2.09, 1.81], [0.63, 9.71, 0.73], [9.07, 6.24, 5.03], [8.08, 1.07, 5.06], [4.73, 3.74, 1.65], [4.71, 1.2, 10.06], [4.09, 8.54, 4.64], [4.17, 0.75, 6.27]]}}, "density": {"method": "The volume that VASP's r²SCAN+rVV10 gave after the learned potential's quench.", "known_error": "It was 4% from the measured density (root mean square) in 45 oxide glasses and dense films.", "g_per_cm3": 3.97}, "thermal_conductivity": {"method": "Calculated by the harmonic theory of Allen and Feldman, in r²SCAN+rVV10 without spin, by our plane-wave PAW DFT code. That relaxed the cell's atoms again at its volume, to 0.003 eV/Å, and found its force constants by perturbation theory, at 500 eV and Γ. They were interpolated to 4×4×4 wavevectors, with the long-ranged forces of the Born charges. A mode's diffusivity sums its couplings to the others by the heat flux, and we gave that sum's delta function a Gaussian's standard deviation of 1.3 meV, which is four spacings of the lower half of the modes. The modes have Bose–Einstein statistics, and the structure is frozen at every temperature. Anharmonicity, the long free paths of sound waves, any electrons' heat and a film's interfaces are left out.", "known_error": "It usually reads low, and it failed its check on films. For about 55 bulk oxide glasses at room temperature, it gave a median 0.8 of the measured value, and 0.65 to 1.1 for eight in ten. About a quarter of those were measured as diffusivities, which we multiplied by our own heat capacities. For 19 oxide and nitride films the median was 0.8 too, but that range was 0.5 to 1.6, and it predicted the changes between one laboratory's films no better than assuming none. In–Zn and In–Ga–Zn oxides read 0.45 to 0.75, and no oxide of Hf or Zr could be checked. Other temperatures are nearly unchecked, and the cold values can be much lower still, as Si₃N₄'s was at 100 K.", "at_300_k_w_per_m_k": 0.797, "along_x_y_and_z_at_300_k_w_per_m_k": [0.777, 0.791, 0.821], "by_temperature_w_per_m_k": {"100 K": 0.42, "150 K": 0.57, "200 K": 0.672, "250 K": 0.744, "300 K": 0.797, "400 K": 0.867, "500 K": 0.91, "600 K": 0.937}}, "dielectric_response": {"method": "Perturbation theory in r²SCAN+rVV10 by our DFT code, on a shifted 2×2×2 mesh, with the ions' part from the harmonic modes at Γ. One soft mode can dominate that part in a cell.", "known_error": "These weren't themselves checked against measurements. In 356 oxide cells both constants were a median 2% above those of a method in VASP, whose static constant erred by about 25% against measured oxides. That one was 1.6 to 1.8 times too high for five of nine films with much La or Zr, and only 0.4 to 0.6 of the four highest measured constants, those of Nb₂O₅, SrTa₂O₆, LaLuO₃ and a bismuth borate.", "electronic_dielectric_constant": 3.29, "static_dielectric_constant": 12.2, "mean_born_charges_e": {"B": 2.48, "O": -2.05, "Si": 3.38, "Y": 3.79, "Zr": 4.8}}, "run_times": ["r²SCAN+rVV10 relaxation, perturbation theory with a field and Allen–Feldman sums in our DFT code (97 atoms): 406 s on 16 vCPUs (AMD EPYC)."]}